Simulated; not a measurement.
{"formula": "RhTe6I3", "space_group": "R-3c", "property": "point defect", "of": {"defect": "Rh vacancy"}, "method": {"name": "r²SCAN+rVV10 supercell at one k-point, searched from several starting structures in PBEsol, corrected for its size, and set against HSE06's band edges", "program": "VASP 6.6.1, with our DFT code for the band edges and the permittivity, and pydefect 0.10.1 for the correction"}, "notes": ["Charges from +3 to −1 were calculated, in a supercell of 60 atoms whose images lie 10.0 Å apart. There, at one mean-value k-point, away from Γ, VASP relaxed 19 defect structures with PBEsol, and then, with r²SCAN+rVV10, the best at each charge that the defect held. A relaxation stops, often at its first step in the second functional, once it is predicted to gain under 4 meV more in the first or 8 meV in the second, and that gain is counted. One that runs out of steps may have up to 50 meV left. The size correction (after Kumagai and Oba) uses a static permittivity of 14 to 43 by axis.", "The remaining notes are on the crystal's structure and ground state.", "Without spin–orbit coupling, a narrow gap in r²SCAN+rVV10 of a compound of Sb, Te, Hg or Tl can be too wide as well as too narrow.", "With spin–orbit coupling a gap in r²SCAN+rVV10 is usually too narrow, so it needn't be nearer the real one than the gap without."], "caution": "Some of these results are doubtful; see the notes after them.", "values": {"host_band_gap_eV": 1.43, "stable_charges": [1, -1], "further_charges_may_be_stable": true, "transition_levels": [{"charges": "+1/-1", "above_valence_band_eV": 0.8, "below_conduction_band_eV": 0.62}], "formation_energy_with_fermi_level_at_valence_band_top_eV": {"+3": 1.06, "+2": 1.33, "+1": 0.68, "-1": 2.29}, "formation_energy_with_fermi_level_in_mid_gap_eV": 1.39, "growth_for_these_energies": {"chemical_potentials_from_elements_at_0_K_eV": {"Rh": -1.51}, "in_equilibrium_with": ["elemental Te", "solid Rh₃Te₈ from the Materials Project"]}}, "structure": {"cell": {"a": 15.436, "c": 9.989}, "sites": [["Rh", "6a", 0, 0, 0.25], ["Te", "36f", 0.0679, 0.1635, 0.095], ["I", "18e", 0.7319, 0, 0.25]], "relaxed_in": "r²SCAN+rVV10", "starting_structure": "a calculated one from the Materials Project"}, "ground_state": {"method": "r²SCAN+rVV10", "program": "our DFT code", "energy_above_hull_meV_per_atom": 0, "magnetic_order": "none"}, "notes_on_the_results": {"notes": ["Aligned by the mean electrostatic potential, HSE06's valence-band top lies 0.20 eV below r²SCAN+rVV10's, and its conduction-band bottom 0.12 eV above r²SCAN+rVV10's, whose gap is 1.10 eV with the supercell's settings. These values leave out spin–orbit coupling, which narrows the ground state's gap by 0.11 eV. Unless it is said below, a deep level stays put while those edges move, so its depth changes by that edge's shift.", "The level (+1/−1) takes more than one electron at once, but there the charge 0 lies 0.05 eV higher with its electron self-trapped (and its self-interaction taken out), so near that a negative U isn't shown.", "At a charge of +1, one Te atom nearby moves 2.6 Å, into the empty site, and then has 5 Te at 2.91 to 3.16 Å and 1 I at 3.42 Å, and 7 atoms have between them formed 5 Te–Te bonds of 2.91 to 3.26 Å. At a charge of −1, its 6 nearest Te (at first 2.69 Å away) move by up to 0.8 Å outwards and 0.9 Å inwards, and two Te have formed a bond of 2.92 Å.", "At a charge of +3 it or the atoms near it can rearrange, but the best such structure that was found misses being stable by 0.38 eV where it comes nearest: one Te atom nearby moves 1.4 Å away from the site, and then has 3 I at 2.88 to 3.21 Å and 2 Te at 2.90 to 2.93 Å, while 3 other Te atoms move 0.9 to 1.3 Å, and 8 atoms have between them formed 3 Te–Te bonds of 3.05 to 3.26 Å and 2 I–Te bonds of 3.14 to 3.21 Å.", "By these energies the crystal can't form from I₂ at 1000 K and 1 bar (−1.06 eV for I), so the growth that needs the least of that gas is taken, whether or not it is the best.", "The following capture's numbers are only for information, and aren't settled, since one of its two states is never stable. At a charge of 0 the defect can capture a hole from the valence-band top, which frees 0.85 eV. The atoms then move, by 8.7 amu^½ Å in mass-weighted distance, and give 0.26 eV to phonons, so the emission peaks at 0.59 eV. Of that relaxation, 0.06 eV is the correction for the cell's size, mostly for the ions' polarisation beyond it. The motion and its forces are only those within the cell. By the forces that set off that motion, the phonons' mean energy is 10 meV, and so the Huang–Rhys factor is 27. That makes the band 0.12 eV wide at half its height in the cold, and 0.27 eV at 300 K. The two states' parabolas cross 0.34 eV up, which is the classical barrier to capture without light. Any error in HSE06's gap passes into these energies. This capture is at the level (+1/0), 0.85 eV above the valence-band top and 0.58 eV below the conduction-band bottom. That isn't among the levels above, since the state at a charge of 0 misses being stable by 0.05 eV where it comes nearest. In that state the electron traps itself. It is shared by two Te that were already bonded, and hold 25% and 19% of its orbital. Their bond lengthens from 3.01 to 3.29 Å. The first Te's bond to I, of 3.42 Å, lengthens by 0.32 Å.", "With the Fermi level at the valence-band top, the formation energy is 1.53 eV at a charge of 0. By these runs that charge is never stable.", "At a charge of +1 it has in effect become Te on Rh's site beside a vacancy of Te. No barrier to that change was calculated, so a plain vacancy may persist, with other levels. Only the nearest neighbours are listed, so longer bonds may be left out.", "The remaining notes are on the crystal's structure and ground state.", "The ground state's band edges weren't searched for again with spin–orbit coupling, so its gap with that may be too wide."], "on_the_method": {"known_error": "This sort of defect wasn't checked systematically, but donors' levels deeper than 0.1 eV were 0.4 eV from measured ones on average, and anion vacancies' 0.6 eV; formation energies were 0.5 eV off for Schottky and Frenkel pairs, nearly all in halides, and a like calculation of neutral oxygen vacancies was 0.8 eV off."}}, "run_times": {"this_property": ["Our DFT code, r²SCAN single point, 2 runs (20 atoms): 26 s (3×3×3 k-mesh) and 47 s (4×4×4 k-mesh) on 4 vCPUs (AMD EPYC).", "Our DFT code, r²SCAN single point with band energies, 2 runs (20 atoms, 3×3×3 k-mesh): 15 s (bands at 25 k-points) and 18 s (bands at 37 k-points) on 16 vCPUs (AMD EPYC).", "Our DFT code, r²SCAN single point with band energies (20 atoms, 3×3×3 k-mesh, bands at 4 k-points): 22 s on 4 vCPUs (Intel Xeon).", "Our DFT code, HSE06 single point with band energies (20 atoms, 3×3×3 k-mesh, bands at 5 k-points): 4.5 min on 32 vCPUs (Intel Xeon).", "Our DFT code, r²SCAN DFPT Γ-point phonons, permittivity and Born charges with their ground state (20 atoms, 32 k-points, 250-point k-mesh for the density and further k-points of its own for the field's response): 5.4 min on 16 vCPUs (AMD EPYC).", "pydefect, finite-size charge corrections, 30 runs: 2 to 4 s each on 4 vCPUs, summing to 74 s.", "Its runs, timed or not, include those on the perfect crystal, and any on an element, but not those behind its hull of competing phases."]}}